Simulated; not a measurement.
{"formula": "Ni5AgGa4", "space_group": "P4/mmm", "property": "orbital make-up of the electronic states", "method": {"name": "r²SCAN, with Löwdin's projections of the states", "program": "our DFT code", "known_error": "In our tests on 61 crystals, our DFT code and VASP agreed within 0.05 eV on a centre and 1 point on a share nine times in ten, but another choice of orbitals often changes a share by 10 to 60% of itself, and typically moves a centre by 0.1 eV, or by 0.3 for an early metal's d and 0.7 for a metal's p."}, "notes": ["Our DFT code projects the states on free atoms' orbitals, made orthogonal by Löwdin's method, and our own script averages over energy, so counts and shares are approximate.", "A shell's centre is the mean energy of the middle 80% of its filled states, over all its element's atoms, and its marks are the means around their 10% and 90% points. Its count includes its share of the bonds, so a formally empty shell has one too.", "Energies are from the Fermi level, and states are counted down to −12 eV, or −17 for Ga 4s and Ga 4p. A shell may have gaps between its marks, so its centre is a mean and needn't be a level. Weight in a distant band can pull a mark far out, and the centre too.", "Densities of states are of both spins, and are converged to about 5%, except beside narrow peaks and in dips. Those at the Fermi level are averaged over about 0.1 eV, so beside a steep edge they take in its tail.", "The rest of the states lies in shells that aren't named, such as most elements' outer s, or in no orbital, as between the atoms. Most metals' empty p shells aren't projected on, so their neighbours' counts and shares take in part of that weight."], "values": {"filled_shells": {"Ni 3d": {"electrons_per_atom": 8.9, "centre_eV": -2.0, "lower_mark_eV": -3.8, "upper_mark_eV": -0.8}, "Ag 4d": {"electrons_per_atom": 9.8, "centre_eV": -4.88, "lower_mark_eV": -5.9, "upper_mark_eV": -3.0}, "Ga 4s": {"electrons_per_atom": 1.1, "centre_eV": -7.8, "lower_mark_eV": -10.9, "upper_mark_eV": -4.1}, "Ga 4p": {"electrons_per_atom": 2.4, "centre_eV": -4.71, "lower_mark_eV": -9.2, "upper_mark_eV": -1.3}}, "states_at_the_fermi_level_per_eV_per_atom": 0.44, "mean_states_per_eV_per_atom_in_ranges_from_the_fermi_level": {"−1.5 to 0 eV": 1.0, "−0.3 to 0 eV": 0.51, "0 to 0.3 eV": 0.4, "0 to 1.5 eV": 0.3}, "shares_at_the_fermi_level_percent": {"Ni 3d": 63, "Ga 4p": 23, "Ga 4s": 4, "Ag 4d": 1, "the rest": 9}, "states_at_the_fermi_level_per_eV_per_atom_of_its_element": {"Ni 3d": 0.55, "Ag 4d": 0.06, "Ga 4s": 0.044, "Ga 4p": 0.25}}, "structure": {"cell": {"a": 2.862, "c": 15.001}, "sites": [["Ni", "1a", 0, 0, 0], ["Ni", "2g", 0, 0, 0.1926], ["Ni", "2g", 0, 0, 0.3799], ["Ag", "1d", 0.5, 0.5, 0.5], ["Ga", "2h", 0.5, 0.5, 0.0968], ["Ga", "2h", 0.5, 0.5, 0.2917]], "relaxed_in": "r²SCAN", "starting_structure": "a calculated one from the Alexandria database"}, "ground_state": {"method": "r²SCAN", "program": "our DFT code", "energy_above_hull_meV_per_atom": 82, "magnetic_order": "none"}, "notes_on_the_results": {"notes": ["Within 1.5 eV of the Fermi level the density of states, per eV and atom and averaged over about 0.1 eV, is highest (1.87) at −1.35 eV. It stays above half of that from −2.53 to −0.93 eV, which reaches beyond those 1.5 eV. Within 1.5 eV of the Fermi level it is lowest (0.21) at the upper end of that range."]}, "run_times": {"this_property": ["Our DFT code, r²SCAN single point with density of states (10 atoms, 432 k-points, 2,645-point k-mesh for the density of states): 32 s on 16 vCPUs (Intel Xeon)."]}}